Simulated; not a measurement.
{"series": "Core levels after adsorption of the methylchlorosilanes on bare Rh(111)", "what_changes": "the number of Cl", "about": "These values are gathered from the members' own records, and the series may have further members that aren't given here. A pair of members is compared in the methods that have both. The methods disagree on it if two put it in opposite orders, each by more than any stated margin, and it's otherwise too close to tell if one is within that margin. Signs are counted likewise. A percentage is null where the mean size is within the margin. Agreement between methods doesn't show that they're right.", "quantities": [{"quantity": "Si 2p3/2 binding energy from the Fermi level, in eV", "methods_and_checks": ["Plane-wave PAW DFT in VASP 6.6.1, as the difference of total energies with and without a core hole, corrected on a surface for the hole's periodic images. Each functional takes the same structure, which r²SCAN+rVV10 in our DFT code relaxed, mostly from a learned potential's proposal. Each element's binding energies are tied to one measured line, so the functionals' agreement on their size shows little, and it's their changes between members that test them. The runs have a frozen core, and on our test molecules r²SCAN's 2p shifts of Al, Si, P and S were on average 6 to 7% larger than all-electron PySCF's, by up to 0.6 eV, and some metals' were off by as large a share or more. A small shift whose initial- and final-state parts nearly cancel can be off by a larger one. A member with unlike atoms of an element gives the sort that its note names. Unless the quantity names an element, that atom can be of another element from one member to the next, as the one that binds comes first. Outside metals each face has its own zero, its vacuum level, so a change of binding energy between faces includes that of their potentials, and spectra wouldn't show it as it stands. Members can differ in their site and coverage, and their own records have the known errors."], "members": [{"member": "SiMe4", "note": "2p3/2 of Si in SiMe4, bonded to 4 C; its own record has a doubt; its sort is unchecked against measurements. With a hole in every cell the work function is under 2 eV, so the species probably draws too many electrons.", "r²SCAN": 99.92, "RPBE": 99.91, "PBEsol": 99.78}, {"member": "SiMe3Cl", "note": "2p3/2 of Si in SiMe3Cl, bonded to 3 C and Cl; its sort is unchecked against measurements", "r²SCAN": 101.24, "RPBE": 101.12, "PBEsol": 101.01}, {"member": "SiMe2Cl2", "note": "2p3/2 of Si in SiMe2Cl2, bonded to 2 C and 2 Cl; its sort is unchecked against measurements", "r²SCAN": 102.28, "RPBE": 102.09, "PBEsol": 101.99}, {"member": "SiMeCl3", "note": "2p3/2 of Si in SiMeCl3, bonded to C and 3 Cl; its sort is unchecked against measurements", "r²SCAN": 102.89, "RPBE": 102.65, "PBEsol": 102.56}, {"member": "SiCl4", "note": "2p3/2 of Si in SiCl4, bonded to 4 Cl; its sort is unchecked against measurements", "r²SCAN": 103.49, "RPBE": 103.18, "PBEsol": 103.12}], "agreement": {"margin": 0.1, "all methods": {"on_each_member's_sign": {"agree": 5, "disagree": 0}, "on_each_pair's_order": {"agree": 10, "disagree": 0}}, "RPBE against r²SCAN": {"on_each_member's_sign": {"agree": 5, "disagree": 0}, "on_each_pair's_order": {"agree": 10, "disagree": 0}, "mean_difference": -0.174, "mean_absolute_difference_as_percent_of_the_mean_size": 0.2, "mean_absolute_difference_in_changes_between_members_as_percent_of_their_mean_size": 8.2}, "PBEsol against r²SCAN": {"on_each_member's_sign": {"agree": 5, "disagree": 0}, "on_each_pair's_order": {"agree": 10, "disagree": 0}, "mean_difference": -0.272, "mean_absolute_difference_as_percent_of_the_mean_size": 0.3, "mean_absolute_difference_in_changes_between_members_as_percent_of_their_mean_size": 6.4}}}, {"quantity": "shift of the named atom's line from the free molecule's, in eV", "methods_and_checks": ["Plane-wave PAW DFT in VASP 6.6.1, as the difference of total energies with and without a core hole, corrected on a surface for the hole's periodic images. Each functional takes the same structure, which r²SCAN+rVV10 in our DFT code relaxed, mostly from a learned potential's proposal. Each element's binding energies are tied to one measured line, so the functionals' agreement on their size shows little, and it's their changes between members that test them. The runs have a frozen core, and on our test molecules r²SCAN's 2p shifts of Al, Si, P and S were on average 6 to 7% larger than all-electron PySCF's, by up to 0.6 eV, and some metals' were off by as large a share or more. A small shift whose initial- and final-state parts nearly cancel can be off by a larger one. A member with unlike atoms of an element gives the sort that its note names. Unless the quantity names an element, that atom can be of another element from one member to the next, as the one that binds comes first. Outside metals each face has its own zero, its vacuum level, so a change of binding energy between faces includes that of their potentials, and spectra wouldn't show it as it stands. Members can differ in their site and coverage, and their own records have the known errors."], "members": [{"member": "SiMe4", "note": "2p3/2 of Si in SiMe4, bonded to 4 C; counted from free SiMe4's Si bonded to 4 C; its own record has a doubt; its sort is unchecked against measurements. With a hole in every cell the work function is under 2 eV, so the species probably draws too many electrons.", "r²SCAN": -0.65, "RPBE": -0.77, "PBEsol": -0.67}, {"member": "SiMe3Cl", "note": "2p3/2 of Si in SiMe3Cl, bonded to 3 C and Cl; counted from free SiMe3Cl's Si bonded to 3 C and Cl; its sort is unchecked against measurements", "r²SCAN": -0.54, "RPBE": -0.72, "PBEsol": -0.6}, {"member": "SiMe2Cl2", "note": "2p3/2 of Si in SiMe2Cl2, bonded to 2 C and 2 Cl; counted from free SiMe2Cl2's Si bonded to 2 C and 2 Cl; its sort is unchecked against measurements", "r²SCAN": -0.65, "RPBE": -0.84, "PBEsol": -0.7}, {"member": "SiMeCl3", "note": "2p3/2 of Si in SiMeCl3, bonded to C and 3 Cl; counted from free SiMeCl3's Si bonded to C and 3 Cl; its sort is unchecked against measurements", "r²SCAN": -1.13, "RPBE": -1.31, "PBEsol": -1.16}, {"member": "SiCl4", "note": "2p3/2 of Si in SiCl4, bonded to 4 Cl; counted from free SiCl4's Si bonded to 4 Cl; its sort is unchecked against measurements", "r²SCAN": -1.58, "RPBE": -1.76, "PBEsol": -1.58}], "agreement": {"margin": 0.1, "all methods": {"on_each_member's_sign": {"agree": 5, "disagree": 0}, "on_each_pair's_order": {"agree": 7, "disagree": 0, "too_close_to_tell": 3}}, "RPBE against r²SCAN": {"on_each_member's_sign": {"agree": 5, "disagree": 0}, "on_each_pair's_order": {"agree": 8, "disagree": 0, "too_close_to_tell": 2}, "mean_difference": -0.17, "mean_absolute_difference_as_percent_of_the_mean_size": 18.7, "mean_absolute_difference_in_changes_between_members_as_percent_of_their_mean_size": 5.5}, "PBEsol against r²SCAN": {"on_each_member's_sign": {"agree": 5, "disagree": 0}, "on_each_pair's_order": {"agree": 7, "disagree": 0, "too_close_to_tell": 3}, "mean_difference": -0.032, "mean_absolute_difference_as_percent_of_the_mean_size": 3.5, "mean_absolute_difference_in_changes_between_members_as_percent_of_their_mean_size": 5.9}}}, {"quantity": "C 1s binding energy from the Fermi level, in eV", "methods_and_checks": ["Plane-wave PAW DFT in VASP 6.6.1, as the difference of total energies with and without a core hole, corrected on a surface for the hole's periodic images. Each functional takes the same structure, which r²SCAN+rVV10 in our DFT code relaxed, mostly from a learned potential's proposal. Each element's binding energies are tied to one measured line, so the functionals' agreement on their size shows little, and it's their changes between members that test them. The runs have a frozen core, and on our test molecules r²SCAN's 2p shifts of Al, Si, P and S were on average 6 to 7% larger than all-electron PySCF's, by up to 0.6 eV, and some metals' were off by as large a share or more. A small shift whose initial- and final-state parts nearly cancel can be off by a larger one. A member with unlike atoms of an element gives the sort that its note names. Unless the quantity names an element, that atom can be of another element from one member to the next, as the one that binds comes first. Outside metals each face has its own zero, its vacuum level, so a change of binding energy between faces includes that of their potentials, and spectra wouldn't show it as it stands. Members can differ in their site and coverage, and their own records have the known errors."], "members": [{"member": "SiMe4", "note": "1s of C in SiMe4, bonded to 3 H and Si; the mean of 3 at 284.51 and 1 at 283.30 in r²SCAN; its own record has a doubt; its sort is unchecked against measurements. With a hole in every cell the work function is under 2 eV, so the species probably draws too many electrons.", "r²SCAN": 284.21, "RPBE": 284.21, "PBEsol": 284.07}, {"member": "SiMe3Cl", "note": "1s of C in SiMe3Cl, bonded to 3 H and Si; its own record has a doubt; its sort is unchecked against measurements. With a hole in every cell the work function is under 2 eV, so the species probably draws too many electrons.", "r²SCAN": 284.08, "RPBE": 284.11, "PBEsol": 283.97}, {"member": "SiMe2Cl2", "note": "1s of C in SiMe2Cl2, bonded to 3 H and Si; its own record has a doubt; its sort is unchecked against measurements. With a hole in every cell the work function is under 2 eV, so the species probably draws too many electrons.", "r²SCAN": 284.61, "RPBE": 284.59, "PBEsol": 284.46}, {"member": "SiMeCl3", "note": "1s of C in SiMeCl3, bonded to 3 H and Si; its sort is unchecked against measurements", "r²SCAN": 284.62, "RPBE": 284.59, "PBEsol": 284.46}], "agreement": {"margin": 0.1, "all methods": {"on_each_member's_sign": {"agree": 4, "disagree": 0}, "on_each_pair's_order": {"agree": 4, "disagree": 0, "too_close_to_tell": 2}}, "RPBE against r²SCAN": {"on_each_member's_sign": {"agree": 4, "disagree": 0}, "on_each_pair's_order": {"agree": 4, "disagree": 0, "too_close_to_tell": 2}, "mean_difference": -0.005, "mean_absolute_difference_as_percent_of_the_mean_size": 0.0, "mean_absolute_difference_in_changes_between_members_as_percent_of_their_mean_size": 9.9}, "PBEsol against r²SCAN": {"on_each_member's_sign": {"agree": 4, "disagree": 0}, "on_each_pair's_order": {"agree": 4, "disagree": 0, "too_close_to_tell": 2}, "mean_difference": -0.14, "mean_absolute_difference_as_percent_of_the_mean_size": 0.0, "mean_absolute_difference_in_changes_between_members_as_percent_of_their_mean_size": 7.9}}}, {"quantity": "shift from the substrate's own line, of a surface atom that the species has changed, in eV", "methods_and_checks": ["Plane-wave PAW DFT in VASP 6.6.1, as the difference of total energies with and without a core hole, corrected on a surface for the hole's periodic images. Each functional takes the same structure, which r²SCAN+rVV10 in our DFT code relaxed, mostly from a learned potential's proposal. Each element's binding energies are tied to one measured line, so the functionals' agreement on their size shows little, and it's their changes between members that test them. The runs have a frozen core, and on our test molecules r²SCAN's 2p shifts of Al, Si, P and S were on average 6 to 7% larger than all-electron PySCF's, by up to 0.6 eV, and some metals' were off by as large a share or more. A small shift whose initial- and final-state parts nearly cancel can be off by a larger one. A member with unlike atoms of an element gives the sort that its note names. Unless the quantity names an element, that atom can be of another element from one member to the next, as the one that binds comes first. Outside metals each face has its own zero, its vacuum level, so a change of binding energy between faces includes that of their potentials, and spectra wouldn't show it as it stands. Members can differ in their site and coverage, and their own records have the known errors."], "members": [{"member": "SiMe4", "note": "3d5/2 of surface Rh bonded to H and 9 Rh; its sort is unchecked against measurements", "r²SCAN": -0.37, "RPBE": -0.39, "PBEsol": -0.37}, {"member": "SiMe3Cl", "note": "3d5/2 of surface Rh bonded to 9 Rh, and to Cl of the species; its sort is unchecked against measurements", "r²SCAN": -0.3, "RPBE": -0.32, "PBEsol": -0.3}, {"member": "SiMe2Cl2", "note": "3d5/2 of surface Rh bonded to 9 Rh, and to Cl of the species; its sort is unchecked against measurements", "r²SCAN": -0.38, "RPBE": -0.4, "PBEsol": -0.38}, {"member": "SiMeCl3", "note": "3d5/2 of surface Rh bonded to 9 Rh, and to Cl of the species; its sort is unchecked against measurements", "r²SCAN": -0.39, "RPBE": -0.4, "PBEsol": -0.38}, {"member": "SiCl4", "note": "3d5/2 of surface Rh bonded to 9 Rh, and to Cl of the species; its sort is unchecked against measurements", "r²SCAN": -0.44, "RPBE": -0.45, "PBEsol": -0.43}], "agreement": {"margin": 0.1, "all methods": {"on_each_member's_sign": {"agree": 5, "disagree": 0}, "on_each_pair's_order": {"agree": 1, "disagree": 0, "too_close_to_tell": 9}}, "RPBE against r²SCAN": {"on_each_member's_sign": {"agree": 5, "disagree": 0}, "on_each_pair's_order": {"agree": 1, "disagree": 0, "too_close_to_tell": 9}, "mean_difference": -0.016, "mean_absolute_difference_as_percent_of_the_mean_size": 4.3, "mean_absolute_difference_in_changes_between_members_as_percent_of_their_mean_size": null}, "PBEsol against r²SCAN": {"on_each_member's_sign": {"agree": 5, "disagree": 0}, "on_each_pair's_order": {"agree": 1, "disagree": 0, "too_close_to_tell": 9}, "mean_difference": 0.004, "mean_absolute_difference_as_percent_of_the_mean_size": 1.1, "mean_absolute_difference_in_changes_between_members_as_percent_of_their_mean_size": null}}}, {"quantity": "Cl 2p3/2 binding energy from the Fermi level, in eV", "methods_and_checks": ["Plane-wave PAW DFT in VASP 6.6.1, as the difference of total energies with and without a core hole, corrected on a surface for the hole's periodic images. Each functional takes the same structure, which r²SCAN+rVV10 in our DFT code relaxed, mostly from a learned potential's proposal. Each element's binding energies are tied to one measured line, so the functionals' agreement on their size shows little, and it's their changes between members that test them. The runs have a frozen core, and on our test molecules r²SCAN's 2p shifts of Al, Si, P and S were on average 6 to 7% larger than all-electron PySCF's, by up to 0.6 eV, and some metals' were off by as large a share or more. A small shift whose initial- and final-state parts nearly cancel can be off by a larger one. A member with unlike atoms of an element gives the sort that its note names. Unless the quantity names an element, that atom can be of another element from one member to the next, as the one that binds comes first. Outside metals each face has its own zero, its vacuum level, so a change of binding energy between faces includes that of their potentials, and spectra wouldn't show it as it stands. Members can differ in their site and coverage, and their own records have the known errors."], "members": [{"member": "SiMe3Cl", "note": "2p3/2 of Cl in SiMe3Cl, bonded to Si, and to Rh of the surface; its sort is unchecked against measurements", "r²SCAN": 199.62, "RPBE": 199.58, "PBEsol": 199.48}, {"member": "SiMe2Cl2", "note": "2p3/2 of Cl in SiMe2Cl2, bonded to Si, and to Rh of the surface; its sort is unchecked against measurements", "r²SCAN": 200.16, "RPBE": 200.09, "PBEsol": 199.98}, {"member": "SiMeCl3", "note": "2p3/2 of Cl in SiMeCl3, bonded to Si, and to Rh of the surface; its sort is unchecked against measurements", "r²SCAN": 200.24, "RPBE": 200.15, "PBEsol": 200.04}, {"member": "SiCl4", "note": "2p3/2 of Cl in SiCl4, bonded to Si, and to Rh of the surface; its sort is unchecked against measurements", "r²SCAN": 200.5, "RPBE": 200.36, "PBEsol": 200.27}], "agreement": {"margin": 0.1, "all methods": {"on_each_member's_sign": {"agree": 4, "disagree": 0}, "on_each_pair's_order": {"agree": 5, "disagree": 0, "too_close_to_tell": 1}}, "RPBE against r²SCAN": {"on_each_member's_sign": {"agree": 4, "disagree": 0}, "on_each_pair's_order": {"agree": 5, "disagree": 0, "too_close_to_tell": 1}, "mean_difference": -0.085, "mean_absolute_difference_as_percent_of_the_mean_size": 0.0, "mean_absolute_difference_in_changes_between_members_as_percent_of_their_mean_size": 11.8}, "PBEsol against r²SCAN": {"on_each_member's_sign": {"agree": 4, "disagree": 0}, "on_each_pair's_order": {"agree": 5, "disagree": 0, "too_close_to_tell": 1}, "mean_difference": -0.188, "mean_absolute_difference_as_percent_of_the_mean_size": 0.1, "mean_absolute_difference_in_changes_between_members_as_percent_of_their_mean_size": 10.7}}}]}